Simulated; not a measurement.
{"formula": "TiO2", "space_group": "Pbcn", "property": "point defect", "of": {"defect": "O vacancy"}, "method": {"name": "DD-RSH-CAM supercell at one k-point, with the atoms held where r²SCAN left them after a search in PBEsol, and corrected for its size", "program": "Our DFT code for the hybrid's energies, with VASP 6.6.1 for the search and the defect's orbitals, our DFT code for the band gap and the permittivities, and pydefect 0.10.1 for the correction", "known_error": "Seven anion vacancies' levels were 0.2 eV from measured ones on average. Those checks against measurement, and any on this hybrid's levels in the notes, took its energies from VASP, and weren't repeated with our DFT code's, which are used here."}, "notes": ["Charges from +2 to 0 were calculated, in a supercell of 96 atoms whose images lie 10.6 Å apart. There, at one mean-value k-point, away from Γ, VASP relaxed five defect structures with PBEsol, and then, with r²SCAN, the best at each charge that the defect held. A relaxation stops, often at its first step in the second functional, once it is predicted to gain under 4 meV more in the first or 8 meV in the second, and that gain is counted. One that runs out of steps may have up to 50 meV left. The size correction (after Kumagai and Oba) uses a static permittivity of 31 to 88 by axis.", "The remaining notes are on the crystal's structure and ground state.", "A real form can lie above another if it is made at high pressure or temperature. DFT can also misrank two forms, as r²SCAN puts rutile above anatase, and hcp Co above bcc.", "In a wide-gap oxide of Ti, V, Nb, Ta, Mo or W, the gap in r²SCAN is typically 0 to 15% below the measured edge of absorption, by our tests."], "caution": "Some of these results are doubtful; see the notes after them.", "structure": {"cell": {"a": 4.545, "b": 5.513, "c": 4.894}, "sites": [["Ti", "4c", 0, 0.1757, 0.25], ["O", "8d", 0.2289, 0.1182, 0.5808]], "relaxed_in": "r²SCAN", "starting_structure": "a measured one from the Crystallography Open Database"}, "values": {"host_band_gap_eV": 4.88, "stable_charges": [2, 1, 0], "further_charges_may_be_stable": true, "transition_levels": [{"charges": "+2/+1", "above_valence_band_eV": 3.87, "below_conduction_band_eV": 1.01}, {"charges": "+1/0", "above_valence_band_eV": null, "below_conduction_band_eV": null}]}, "ground_state": {"method": "r²SCAN", "program": "our DFT code", "energy_above_hull_meV_per_atom": 8, "magnetic_order": "none"}, "notes_on_the_results": {"notes": ["VASP then ran DD-RSH-CAM on two of the defect's structures and on the perfect cell, with the atoms held. Those are the states that were stable in r²SCAN or might become so, and the hybrid hasn't tested any other charge. The valence-band top is the perfect cell's highest level, moved by r²SCAN's step from its k-point to the true top, and the gap of 4.9 eV is DD-RSH-CAM's by our DFT code. DD-RSH-CAM's share of exact exchange falls from 100% at short range to 15% at long range, which is the inverse of the crystal's electronic permittivity, and is half way between at 0.3 Å. Where a band edge is made of d levels whose shell isn't full, DD-RSH-CAM's gap can be far too wide: by 1 to 3 eV in the monoxides from MnO to NiO (Liu et al., 2020, J. Phys.: Condens. Matter 32, 015502). In our tests it is 0.7 eV too wide in TiO₂, whose shell is empty, and in LiCoO₂, whose cobalt has no moment, it is 6.5 eV where HSE06 gives 4.2. Our DFT code then ran each of VASP's DD-RSH-CAM supercells again, with its own PAW files, starting from VASP's spins, and sought no other spin. The hybrid's energies and forces, the potentials for its size corrections and the perfect cell's levels are all our DFT code's. VASP's runs give only the shapes and heights of the defect's orbitals, which decide whether a state counts, and the atoms' shares of the spin.", "As the Fermi level rises through the gap, the defect's charge goes from +2 to +1, then 0. (+2/+1) lies 3.87 eV above the valence-band top and 1.01 eV below the conduction-band bottom. (+1/0) isn't settled: at a charge of 0, a further electron may well be held like the one before it, but this method can't show by how much. It isn't known whether the defect can turn negative.", "Counting from the valence-band top, the study from r²SCAN's energies, in HSE06's gap of 4.2 eV, has (+2/+1) at 3.70 eV; (+1/0) not settled. That puts (+2/+1) 0.49 eV below HSE06's conduction-band bottom. That study's energy at a charge of +1 isn't plain r²SCAN's, whose self-interaction tends to spread a carrier. The trapped electron's energy is taken from its orbital, as calculated in the same structure without that carrier.", "At a charge of +2, its 3 nearest Ti (at first 1.87 to 2.10 Å away) move by 0.2 to 0.4 Å outwards. At a charge of +1, with one unpaired electron and 79% of the atoms' spin on one Ti, its 3 nearest Ti (at first 1.87 to 2.10 Å away) move by 0.2 to 0.4 Å outwards.", "At a charge of +1, DD-RSH-CAM leaves a force of 1.2 eV/Å, net of any in the perfect cell, on an atom, so that state might gain up to some tenths of an eV by relaxing. With self-interaction taken out, the study in r²SCAN traps an electron 0.49 eV from the conduction-band bottom, at a charge of +1. Methods can differ by half an eV or more on such a carrier, even on one structure.", "The remaining notes are on the crystal's structure and ground state.", "The crystal lies 8 meV per atom above another structure of this formula, a measured one (COD 7206075) in space group I4_1/amd."]}, "run_times": {"this_property": ["Our DFT code, r²SCAN DFPT permittivity and Born charges with their ground state (12 atoms, 72 k-points, further k-points of its own for the field's response): 8 s on 16 vCPUs (AMD EPYC).", "Our DFT code, RPA@r²SCAN dielectric matrix at one q-point with its ground state (12 atoms, 4 k-points, 1,101 empty bands, 150 eV screening cutoff): 17 s on 16 vCPUs (AMD EPYC).", "Our DFT code, DD-RSH-CAM single point (12 atoms, 54 k-points): 21 s on 16 vCPUs (AMD EPYC).", "Our DFT code, DD-RSH-CAM's screened stand-in single point with band energies (12 atoms, 54 k-points, bands at 4 k-points): 43 s on 16 vCPUs (AMD EPYC).", "Our DFT code, r²SCAN single point (12 atoms, 72 k-points): 7 s on 4 vCPUs (AMD EPYC).", "Our DFT code, HSE06 single point with band energies (12 atoms, 54 k-points, bands at 4 k-points): 35 s on 16 vCPUs (AMD EPYC).", "Our DFT code, r²SCAN single point with band energies (12 atoms, 192 k-points, bands at 4 k-points): 8 s on 4 vCPUs (AMD EPYC).", "Our DFT code, r²SCAN DFPT Γ-point phonons, permittivity and Born charges with their ground state (12 atoms, 72 k-points, further k-points of its own for the field's response): 19 s on 16 vCPUs (AMD EPYC).", "pydefect, finite-size charge corrections, 14 runs: 2 to 5 s each on 4 vCPUs (AMD EPYC), summing to 39 s.", "Our DFT code, DD-RSH-CAM single point of a supercell, 3 runs (1 k-point): from 4.0 min (95 atoms) to 39 min (95 atoms, spin-polarised) on 4 vCPUs (Intel Xeon), summing to 54 min.", "Its runs, timed or not, include those on the perfect crystal, and the semilocal search for the defect's structures."]}}